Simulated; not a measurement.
{"formula": "Y2TaPd9", "space_group": "P4/mmm", "property": "core-level shift in X-ray photoemission", "of": {"line": "Pd 3d", "reference": "palladium, in space group 225"}, "method": {"name": "r²SCAN without spin–orbit coupling, with a core electron lifted to the Fermi level on one atom in a supercell of 48 atoms, and the valence electrons relaxed (ΔSCF). Our own script subtracts the reference crystal's result", "program": "VASP 6.6.1", "known_error": "In our tests on 43 lines of metals it missed the measured shifts by 0.3 eV on average, and Pd's and Pt's in intermetallics were about 0.6 too high."}, "notes": ["The sites of Pd are numbered as the structure lists them, and a value without a site is the mean over its atoms.", "A positive shift is a higher binding energy than the reference's. The initial-state part is from the level's depth in the ground state, and the screening part is positive where the hole is screened less well than in the reference. Satellites, vibrations and surfaces are left out.", "The level's depth is from the crystal's own cell, and the screening part from two runs of the supercell with the same settings, with the hole and without. There the hole's atom is a species of its own, and the others may have softer PAW files.", "The reference was calculated at its measured structure."], "values": {"binding_energy_from_the_fermi_level_eV": 336.36, "binding_energy_shift_eV": 1.28, "initial_state_part_eV": 0.56, "screening_part_eV": 0.72, "binding_energy_from_the_fermi_level_by_site_eV": {"Pd1": 336.53, "Pd2": 336.11, "Pd3": 336.22, "Pd4": 336.52}, "binding_energy_shift_by_site_eV": {"Pd1": 1.45, "Pd2": 1.03, "Pd3": 1.14, "Pd4": 1.44}, "initial_state_part_by_site_eV": {"Pd1": 0.86, "Pd2": 0.19, "Pd3": 0.32, "Pd4": 0.8}, "screening_part_by_site_eV": {"Pd1": 0.58, "Pd2": 0.84, "Pd3": 0.82, "Pd4": 0.64}, "counted_from": "the Fermi level", "reference_counted_from": "the Fermi level"}, "structure": {"cell": {"a": 4.032, "c": 12.148}, "sites": [["Y", "2g", 0, 0, 0.3331], ["Ta", "1a", 0, 0, 0], ["Pd", "1c", 0.5, 0.5, 0], ["Pd", "2e", 0, 0.5, 0.5], ["Pd", "2h", 0.5, 0.5, 0.3254], ["Pd", "4i", 0, 0.5, 0.1523]], "relaxed_in": "r²SCAN", "starting_structure": "a calculated one from the Alexandria database"}, "ground_state": {"method": "r²SCAN", "program": "our DFT code", "energy_above_hull_meV_per_atom": 0, "magnetic_order": "none"}, "run_times": {"this_property": ["VASP, r²SCAN ground state with its core levels, 2 runs: 15 s (1 atom, 24×24×24 k-mesh) and 3.6 min (12 atoms, 432 k-points) on 16 vCPUs.", "VASP, r²SCAN ΔSCF core-level binding energy from a ground state and a core-hole run, 5 runs: from 4.9 min (27 atoms, 4×4×4 k-mesh) to 17 min (48 atoms, 36 k-points) on 16 vCPUs, summing to 58 min.", "Together these used 16 vCPU-hours.", "Its runs, timed or not, include those on its reference."]}}